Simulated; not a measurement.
{"formula": "MgIr2Sn", "space_group": "P4/mmm", "property": "orbital make-up of the electronic states", "method": {"name": "r²SCAN, with Löwdin's projections of the states", "program": "our DFT code", "known_error": "In our tests on 61 crystals, our DFT code and VASP agreed within 0.05 eV on a centre and 1 point on a share nine times in ten, but another choice of orbitals often changes a share by 10 to 60% of itself, and typically moves a centre by 0.1 eV, or by 0.3 for an early metal's d and 0.7 for a metal's p."}, "notes": ["Our DFT code projects the states on free atoms' orbitals, made orthogonal by Löwdin's method, and our own script averages over energy, so counts and shares are approximate.", "A shell's centre is the mean energy of the middle 80% of its filled states, over all its element's atoms, and its marks are the means around their 10% and 90% points. Its count includes its share of the bonds, so a formally empty shell has one too.", "Energies are from the Fermi level, and states are counted down to −12 eV, or −17 for Sn 5s and Sn 5p. A shell may have gaps between its marks, so its centre is a mean and needn't be a level. Weight in a distant band can pull a mark far out, and the centre too.", "Densities of states are of both spins, and are converged to about 5%, except beside narrow peaks and in dips. Those at the Fermi level are averaged over about 0.1 eV, so beside a steep edge they take in its tail.", "The rest of the states lies in shells that aren't named, such as most elements' outer s, or in no orbital, as between the atoms. Most metals' empty p shells aren't projected on, so their neighbours' counts and shares take in part of that weight.", "These states are calculated without spin–orbit coupling, which would split Ir 5d and Sn 5p."], "caution": "The crystal's structure or ground state is in some doubt; see the notes after the results.", "structure": {"cell": {"a": 4.28, "c": 3.445}, "sites": [["Mg", "1a", 0, 0, 0], ["Ir", "2e", 0, 0.5, 0.5], ["Sn", "1c", 0.5, 0.5, 0]], "relaxed_in": "r²SCAN", "starting_structure": "a calculated one from the Open Quantum Materials Database"}, "values": {"filled_shells": {"Ir 5d": {"electrons_per_atom": 8.4, "centre_eV": -2.62, "lower_mark_eV": -4.9, "upper_mark_eV": -1.0}, "Sn 5s": {"electrons_per_atom": 1.3, "centre_eV": -8.96, "lower_mark_eV": -10.7, "upper_mark_eV": -4.8}, "Sn 5p": {"electrons_per_atom": 2.9, "centre_eV": -4.67, "lower_mark_eV": -7.3, "upper_mark_eV": -1.6}}, "states_at_the_fermi_level_per_eV_per_atom": 0.31, "mean_states_per_eV_per_atom_in_ranges_from_the_fermi_level": {"−1.5 to 0 eV": 0.76, "−0.3 to 0 eV": 0.3, "0 to 0.3 eV": 0.23, "0 to 1.5 eV": 0.28}, "shares_at_the_fermi_level_percent": {"Ir 5d": 62, "Sn 5p": 13, "Sn 5s": 4, "the rest": 21}, "states_at_the_fermi_level_per_eV_per_atom_of_its_element": {"Ir 5d": 0.39, "Sn 5s": 0.049, "Sn 5p": 0.16}}, "ground_state": {"method": "r²SCAN", "program": "our DFT code", "energy_above_hull_meV_per_atom": 25, "magnetic_order": "none"}, "notes_on_the_results": {"notes": ["Within 1.5 eV of the Fermi level the density of states, per eV and atom and averaged over about 0.1 eV, is highest (1.63) at the lower end of that range. Within 1.5 eV of the Fermi level it is lowest (0.21) at +0.30 eV.", "The remaining notes are on the crystal's structure and ground state.", "Another structure of this formula, one from the Materials Project in space group Fm-3m, lies 6 meV per atom below the crystal."]}, "run_times": {"this_property": ["Our DFT code, r²SCAN single point with density of states (4 atoms, 640 k-points, 4,275-point k-mesh for the density of states): 16 s on 4 vCPUs (AMD EPYC)."]}}